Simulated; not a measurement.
{"formula": "La3Fe2Ga3", "space_group": "C2/m", "property": "relaxed structure and formation energy", "method": {"name": "r²SCAN", "program": "dft", "known_error": "On magnetic metals in our tests, it missed measured formation enthalpies by 0.08 eV per atom and volumes by 2% on average. Its competing phases and elements may have used any of our builds. Put on one zero, their energies agreed within 0.13 meV per atom in nine of ten, but about one magnetic run in fifty ended in another state."}, "notes": ["A learned potential took the relaxation's first steps, and DFT finished it. No distortion of lower symmetry was looked for, except any that an order of spins or orbitals brings, so the crystal may be unstable against one.", "The hull is built from a list of measured and predicted phases of these elements, in the same method. Most of those were relaxed by a learned potential and then loosely by DFT, which in a few left the potential's cell as it was.", "In our tests the cohesive energies of 22 transition metals missed by 0.4 eV per atom on average, and a compound carries its elements' errors in proportion.", "The states at the Fermi level are averaged over about 0.1 eV.", "A label such as La1 counts that element's sites, in the structure's order.", "The formation energy is relative to double hcp La, ferromagnetic bcc Fe and α-Ga.", "Our list of phases has no other structure of this formula, so none was compared.", "r²SCAN puts the magnetic metals Cr, Fe and Co too low in energy beside many of their compounds, so one that has been made can seem unstable, most of all where that element is among its competing phases. In our tests, the formation energies of CoSb, Co₂P, Zr₂Co, HfCo₂, FeGe, FeSi and Cr₃Si lay about 0.1 to 0.2 eV per atom above measured ones, but those of Pt's alloys with Cr or Fe (CrPt₃, FePt, FePt₃ and Fe₃Pt) lay about as far below.", "r²SCAN can give a metal moments that are too large, or that the real one lacks, and can choose the wrong order."], "structure": {"cell": {"a": 17.017, "b": 4.186, "c": 5.216, "beta": 97.3}, "sites": [["La", "2a", 0, 0, 0], ["La", "4i", 0.1544, 0, 0.5613], ["Fe", "4i", 0.2215, 0, 0.0692], ["Ga", "2d", 0, 0.5, 0.5], ["Ga", "4i", 0.3576, 0, 0.941]], "relaxed_in": "r²SCAN", "before_relaxation": {"source": "a calculated one from the Alexandria database", "space_group": "C2/m", "cell": {"a": 16.379, "b": 4.347, "c": 5.045, "beta": 99.71}, "sites": [["La", "2a", 0, 0, 0], ["La", "4i", 0.163, 0, 0.5732], ["Fe", "4i", 0.2146, 0, 0.0516], ["Ga", "2d", 0, 0.5, 0.5], ["Ga", "4i", 0.3574, 0, 0.9434]]}}, "values": {"formation_energy_eV_per_atom": -0.348, "energy_above_hull_meV_per_atom": 170, "cohesive_energy_eV_per_atom": 4.05, "band_gap_eV": 0.0, "states_at_fermi_level_per_eV_per_atom": 0.58, "unenhanced_sommerfeld_coefficient_mJ_per_K2_per_mol_of_atoms": 1.37, "density_g_per_cm3": 6.65, "volume_Å3_per_atom": 23.04, "magnetic_order": "ferromagnetic", "kind_of_order_is_decided_in_this_method": true, "net_moment_μB_per_formula_unit": 3.54, "dimensions_of_bonding": 3, "is_polar": false, "nearest_neighbours_Å": {"Fe–Fe": 2.45, "Fe–Ga": 2.49, "La–Fe": 2.75, "La–Ga": 3.19}, "neighbours": {"La1": "8 Ga (4 at 3.19 and 4 at 3.34 Å) and 4 La (2 at 3.68 and 2 at 3.70 Å)", "La2": "4 Fe (1 at 2.75, 1 at 2.94 and 2 at 3.39 Å, the nearest two 133° apart), 7 Ga (4 at 3.34, 2 at 3.36 and 1 at 3.76 Å) and 4 La (1 at 3.68, 1 at 3.70 and 2 at 3.99 Å)", "Fe": "2 Fe at 2.45 Å, 3 Ga at 2.49 Å and 4 La (1 at 2.75, 1 at 2.94 and 2 at 3.39 Å)", "Ga1": "8 La at 3.34 Å", "Ga2": "3 Fe at 2.49 Å and 6 La (2 at 3.19, 2 at 3.34 and 2 at 3.36 Å)"}, "shortest_distances_of_other_pairs_Å": {"Ga–Ga": 3.55}, "lowest_mixture_of_other_formulas": [{"formula": "LaGa", "space_group": "Cmcm", "share_of_atoms": 0.75, "formation_energy_eV_per_atom": -0.69, "structure_is_from": "the Materials Project"}, {"formula": "Fe", "share_of_atoms": 0.25}], "energy_above_that_mixture_meV_per_atom": 170}, "run_times": {"relaxation_and_ground_state": ["The learned potential PET-OMat, first guess at the structure, which DFT may not use (8 atoms): 9 s on 4 vCPUs (AMD EPYC).", "r²SCAN single point, 2 runs (8 atoms): 32 s (60 k-points, spin-polarised) and 33 s (240 k-points, light settings) on 4 vCPUs (Intel Xeon).", "r²SCAN single point, 27 runs (spin-polarised): from 9 s (8 atoms, 243 k-points, light settings) to 3.0 min (32 atoms, 144 k-points) on 16 vCPUs (Intel Xeon), summing to 16 min.", "r²SCAN relaxation, 3 runs (spin-polarised): from 34 s (8 atoms, 243 k-points, 8 steps) to 76 s (32 atoms, 54 k-points, 7 steps) on 16 vCPUs (Intel Xeon), summing to 2.8 min.", "r²SCAN single point with band energies (8 atoms, 576 k-points, bands at 341 k-points, spin-polarised): 84 s on 16 vCPUs (Intel Xeon).", "Together these used 5.4 vCPU-hours."]}}